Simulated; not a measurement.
{"series": "Capture at the levels of Ag_i in monoclinic HfO₂", "what_changes": "the charge", "about": "These values are gathered from the members' own records, and the series may have further members that aren't given here. A pair of members is compared in the methods that have both. The methods disagree on it if two put it in opposite orders, each by more than any stated margin, and it's otherwise too close to tell if one is within that margin. Signs are counted likewise. A percentage is null where the mean size is within the margin. Agreement between methods doesn't show that they're right.", "quantities": [{"quantity": "the level above the valence band, in eV", "methods_and_checks": ["DFT, in supercells of 120 to 224 sites, with the screened hybrid HSE06, r²SCAN with 1/ε∞ of exact exchange (DD-r²SCAN), the middle-range hybrid HISS and plain r²SCAN. Each has its own band edges and its own curves, along the line between the two charges' minima. A small v is a vacancy. HSE06's levels passed their lab check, missing 55 measured ones, mostly in Si, Ge and GaN, by 0.13 eV on average (10% of the gap), while HISS's and r²SCAN's failed it. HSE06's differences within a host missed by 0.14 eV, nearly their own mean size, its only three in oxides were about 0.4 eV too shallow, and no gate oxide or silicon nitride was checked."], "members": [{"member": "(+3/+2)", "HSE06": 1.09, "DD-r²SCAN": 1.42, "HISS": 1.46, "r²SCAN": 0.53}, {"member": "(+2/+1)", "note": "Its own record has further notes.", "HSE06": 1.51, "DD-r²SCAN": 1.94, "HISS": 2.0, "r²SCAN": 0.92}, {"member": "(+1/0)", "note": "0 is never the stable charge.", "HSE06": 4.98, "DD-r²SCAN": 5.52, "HISS": 5.77, "r²SCAN": 4.13}, {"member": "(0/-1)", "note": "0 is never the stable charge. Its own record has further notes.", "HSE06": 4.61, "DD-r²SCAN": 5.14, "HISS": 5.38, "r²SCAN": 3.78}], "agreement": {"margin": 0.03, "all methods": {"on_each_member's_sign": {"agree": 4, "disagree": 0}, "on_each_pair's_order": {"agree": 6, "disagree": 0}}, "DD-r²SCAN against HSE06": {"on_each_member's_sign": {"agree": 4, "disagree": 0}, "on_each_pair's_order": {"agree": 6, "disagree": 0}, "mean_difference": 0.457, "mean_absolute_difference_as_percent_of_the_mean_size": 15.0, "mean_absolute_difference_in_changes_between_members_as_percent_of_their_mean_size": 4.9}, "HISS against HSE06": {"on_each_member's_sign": {"agree": 4, "disagree": 0}, "on_each_pair's_order": {"agree": 6, "disagree": 0}, "mean_difference": 0.605, "mean_absolute_difference_as_percent_of_the_mean_size": 19.9, "mean_absolute_difference_in_changes_between_members_as_percent_of_their_mean_size": 10.4}, "r²SCAN against HSE06": {"on_each_member's_sign": {"agree": 4, "disagree": 0}, "on_each_pair's_order": {"agree": 6, "disagree": 0}, "mean_difference": -0.708, "mean_absolute_difference_as_percent_of_the_mean_size": 23.2, "mean_absolute_difference_in_changes_between_members_as_percent_of_their_mean_size": 7.5}}}, {"quantity": "the mean of the two charges' relaxation energies, in eV", "methods_and_checks": ["DFT, in supercells of 120 to 224 sites, with the screened hybrid HSE06, r²SCAN with 1/ε∞ of exact exchange (DD-r²SCAN), the middle-range hybrid HISS and plain r²SCAN. Each has its own band edges and its own curves, along the line between the two charges' minima. A small v is a vacancy. These missed their lab check: 20 in HSE06, mostly in GaN, were too large by 0.17 eV on average (53% of their mean), as an offset and not a factor, though changes within a host were good to 28%."], "members": [{"member": "(+3/+2)", "HSE06": 1.13, "DD-r²SCAN": 1.15, "HISS": 1.25, "r²SCAN": 0.95}, {"member": "(+2/+1)", "note": "Its own record has further notes. r²SCAN's rests on an extended curve.", "HSE06": 1.44, "DD-r²SCAN": 1.49, "HISS": 1.6, "r²SCAN": 1.29}, {"member": "(+1/0)", "note": "0 is never the stable charge. HSE06's, DD-r²SCAN's, HISS's and r²SCAN's rest on an extended curve.", "HSE06": 0.99, "DD-r²SCAN": 1.05, "HISS": 1.08, "r²SCAN": 0.92}, {"member": "(0/-1)", "note": "0 is never the stable charge. Its own record has further notes.", "HSE06": 1.24, "DD-r²SCAN": 1.3, "HISS": 1.35, "r²SCAN": 1.15}], "agreement": {"margin": 0.03, "all methods": {"on_each_member's_sign": {"agree": 4, "disagree": 0}, "on_each_pair's_order": {"agree": 5, "disagree": 0, "too_close_to_tell": 1}}, "DD-r²SCAN against HSE06": {"on_each_member's_sign": {"agree": 4, "disagree": 0}, "on_each_pair's_order": {"agree": 6, "disagree": 0}, "mean_difference": 0.0475, "mean_absolute_difference_as_percent_of_the_mean_size": 4.0, "mean_absolute_difference_in_changes_between_members_as_percent_of_their_mean_size": 8.9}, "HISS against HSE06": {"on_each_member's_sign": {"agree": 4, "disagree": 0}, "on_each_pair's_order": {"agree": 6, "disagree": 0}, "mean_difference": 0.12, "mean_absolute_difference_as_percent_of_the_mean_size": 10.0, "mean_absolute_difference_in_changes_between_members_as_percent_of_their_mean_size": 15.1}, "r²SCAN against HSE06": {"on_each_member's_sign": {"agree": 4, "disagree": 0}, "on_each_pair's_order": {"agree": 5, "disagree": 0, "too_close_to_tell": 1}, "mean_difference": -0.122, "mean_absolute_difference_as_percent_of_the_mean_size": 10.2, "mean_absolute_difference_in_changes_between_members_as_percent_of_their_mean_size": 26.7}}}, {"quantity": "the classical barrier to capturing an electron, in eV, where the level is in the gap and the curves give one under 2.5", "methods_and_checks": ["DFT, in supercells of 120 to 224 sites, with the screened hybrid HSE06, r²SCAN with 1/ε∞ of exact exchange (DD-r²SCAN), the middle-range hybrid HISS and plain r²SCAN. Each has its own band edges and its own curves, along the line between the two charges' minima. A small v is a vacancy. These missed their lab check: half of 16 in HSE06 were 0.12 to 2.3 eV where the measured activation energy is under 0.09, so a high one doesn't show that the real capture is slow."], "members": [{"member": "(+3/+2)", "note": "HSE06's rests on an extended curve.", "HSE06": 2.21, "HISS": 2.46, "r²SCAN": 1.91}, {"member": "(+2/+1)", "note": "Its own record has further notes. HSE06's is not found, as the level stops moving."}, {"member": "(+1/0)", "note": "0 is never the stable charge. HSE06's, DD-r²SCAN's, HISS's and r²SCAN's rest on an extended curve.", "HSE06": 0.01, "DD-r²SCAN": 0.0, "HISS": 0.01, "r²SCAN": 0.05}, {"member": "(0/-1)", "note": "0 is never the stable charge. Its own record has further notes.", "HSE06": 0.0, "DD-r²SCAN": 0.08, "HISS": 0.0, "r²SCAN": 0.01}], "agreement": {"margin": 0.03, "all methods": {"on_each_member's_sign": {"agree": 1, "disagree": 0, "too_close_to_tell": 2}, "on_each_pair's_order": {"agree": 2, "disagree": 1}}, "HISS against HSE06": {"on_each_member's_sign": {"agree": 1, "disagree": 0, "too_close_to_tell": 2}, "on_each_pair's_order": {"agree": 2, "disagree": 0, "too_close_to_tell": 1}, "mean_difference": 0.0833, "mean_absolute_difference_as_percent_of_the_mean_size": 11.3, "mean_absolute_difference_in_changes_between_members_as_percent_of_their_mean_size": 11.3}, "r²SCAN against HSE06": {"on_each_member's_sign": {"agree": 1, "disagree": 0, "too_close_to_tell": 2}, "on_each_pair's_order": {"agree": 2, "disagree": 0, "too_close_to_tell": 1}, "mean_difference": -0.0833, "mean_absolute_difference_as_percent_of_the_mean_size": 15.8, "mean_absolute_difference_in_changes_between_members_as_percent_of_their_mean_size": 15.4}, "DD-r²SCAN against HSE06": {"on_each_member's_sign": {"agree": 0, "disagree": 0, "too_close_to_tell": 2}, "on_each_pair's_order": {"agree": 0, "disagree": 0, "too_close_to_tell": 1}, "mean_difference": 0.035, "mean_absolute_difference_as_percent_of_the_mean_size": null, "mean_absolute_difference_in_changes_between_members_as_percent_of_their_mean_size": null}}}, {"quantity": "the classical barrier to capturing a hole, in eV, where the level is in the gap and the curves give one under 2.5", "methods_and_checks": ["DFT, in supercells of 120 to 224 sites, with the screened hybrid HSE06, r²SCAN with 1/ε∞ of exact exchange (DD-r²SCAN), the middle-range hybrid HISS and plain r²SCAN. Each has its own band edges and its own curves, along the line between the two charges' minima. A small v is a vacancy. These missed their lab check: half of 16 in HSE06 were 0.12 to 2.3 eV where the measured activation energy is under 0.09, so a high one doesn't show that the real capture is slow."], "members": [{"member": "(+3/+2)", "HSE06": 0.0, "DD-r²SCAN": 0.03, "HISS": 0.02, "r²SCAN": 0.04}, {"member": "(+2/+1)", "note": "Its own record has further notes. r²SCAN's rests on an extended curve.", "HSE06": 0.0, "DD-r²SCAN": 0.1, "HISS": 0.06, "r²SCAN": 0.03}, {"member": "(+1/0)", "note": "0 is never the stable charge. HSE06's is over 2.5."}, {"member": "(0/-1)", "note": "0 is never the stable charge. Its own record has further notes. HSE06's is over 2.5.", "r²SCAN": 2.04}], "agreement": {"margin": 0.03, "all methods": {"on_each_member's_sign": {"agree": 0, "disagree": 0, "too_close_to_tell": 2}, "on_each_pair's_order": {"agree": 0, "disagree": 0, "too_close_to_tell": 1}}, "HSE06 against r²SCAN": {"on_each_member's_sign": {"agree": 0, "disagree": 0, "too_close_to_tell": 2}, "on_each_pair's_order": {"agree": 0, "disagree": 0, "too_close_to_tell": 1}, "mean_difference": -0.035, "mean_absolute_difference_as_percent_of_the_mean_size": 100.0, "mean_absolute_difference_in_changes_between_members_as_percent_of_their_mean_size": null}, "DD-r²SCAN against r²SCAN": {"on_each_member's_sign": {"agree": 0, "disagree": 0, "too_close_to_tell": 2}, "on_each_pair's_order": {"agree": 0, "disagree": 0, "too_close_to_tell": 1}, "mean_difference": 0.03, "mean_absolute_difference_as_percent_of_the_mean_size": 114.3, "mean_absolute_difference_in_changes_between_members_as_percent_of_their_mean_size": null}, "HISS against r²SCAN": {"on_each_member's_sign": {"agree": 0, "disagree": 0, "too_close_to_tell": 2}, "on_each_pair's_order": {"agree": 0, "disagree": 0, "too_close_to_tell": 1}, "mean_difference": 0.005, "mean_absolute_difference_as_percent_of_the_mean_size": 71.4, "mean_absolute_difference_in_changes_between_members_as_percent_of_their_mean_size": null}}}]}